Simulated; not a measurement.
{"material": "amorphous Dy₀.₆Zr₀.₄O₁.₇ on GaN", "family": "amorphous insulators on GaN and silicon carbide", "design": {"channel": "GaN", "host": "Dy", "guest": "Zr", "share": 0.4, "nitrogen": 0}, "what": "one periodic stack of amorphous Dy₀.₆Zr₀.₄O₁.₇ and GaN(0001), with two interfaces", "formula": "Dy24Ga120Zr16H18N120O77", "method": "Quenched from the melt with the learned potential PET-MAD, and partly relaxed in r²SCAN (our DFT code) with the channel's inner planes held. The barriers use this stack's line-up, HSE06 edges for the channel, and dielectric-dependent PBE0 edges for the vibrating glass. The channel is two mirrored halves, whose backs are capped with hydrogen and face each other across a gap.", "check_against_measurements": {"summary": "Barriers for holes were compared with 18 photoemission values from three groups, mostly of simple oxides on GaN. A change of insulator within one group's values was 0.63 eV off, against 1.03 eV for predicting no change, but among the metal oxides alone it was hardly better than predicting no change. Barriers for electrons failed the same check (1.6 eV off, no better than no change), and oxynitrides, the interface's own dipole and the other properties are unchecked.", "properties": {"barrier for holes": {"bar": "missed, with an error in a change of 0.63 eV, where 0.5 was allowed and predicting no change gives 1.03", "least_change_taken_as_resolved": "0.65 eV"}}, "failed": {"barrier for electrons": "an error in a change of 1.63 eV, against a bar of 0.50 and 1.60 for predicting no change"}}, "known_limit": "Against 12 measured cases on GaN and SiC, ten of this method's conduction edges were within about 0.8 eV, as often high as low. MgO's was about 3 eV too low, and that of an oxide of Al and Ti 1.5 eV too high. So a change in the barrier for electrons between insulators was no better than predicting none. Where our DFT code holds a lanthanide's 4f shell in the core, it uses pslibrary's PAW files with an added f projector. That projector was set by agreement with VASP, so a repeat in VASP isn't wholly independent.", "caveats": ["The learned potential treated Dy as Y. DFT has Dy with its 4f shell in the core, so the edges leave out any 4f levels.", "By our own rule, a cell is partly crystallised if its cations' strongest Bragg peak is over half a perfect crystal's. Glassy ones have 0.15 to 0.4 of it, and some lie between.", "The hybrid's gaps of these glasses can miss those of real films by about 2 eV either way. Silica's is 9.9 eV against a measured 8.9 (Afanas'ev and Stesmans, 2000), and MgO's barriers on GaN are 2.3 eV for holes and 0.1 for electrons, against a measured 1.2 and 2.8 (Supardan and colleagues, 2019)."], "quench_ps": 13.8, "partly_crystallised": false, "strongest_bragg_peak_of_the_cations": 0.263, "barriers_ev": {"electrons": 1.26, "holes": 1.374}, "r2scan_gap_at_one_k_point_ev": 2.379, "largest_force_left_ev_angstrom": 0.155, "structure_from_learned_potential": {"lattice_angstrom": [[9.567, 5.524, 0.0], [-9.567, 5.524, 0.0], [0.0, 0.0, 45.56]], "sites_fractional": [["Ga", 0.9944, 0.4973, 0.615], ["Ga", 0.163, 0.8312, 0.6164], ["Ga", 0.9963, 0.9973, 0.615], ["Ga", 0.1586, 0.3303, 0.6166], ["Ga", 0.3361, 0.6643, 0.617], ["Ga", 0.3283, 0.166, 0.618], ["Ga", 0.4967, 0.4997, 0.6148], ["Ga", 0.6648, 0.8341, 0.6137], ["Ga", 0.4951, 0.9953, 0.6181], ["Ga", 0.6625, 0.3286, 0.6142], ["Ga", 0.8254, 0.6618, 0.6145], ["Ga", 0.8269, 0.1619, 0.6143], ["N", 0.1673, 0.6654, 0.6031], ["N", 0.3295, 0.9992, 0.6034], ["N", 0.1624, 0.1656, 0.6022], ["N", 0.3276, 0.4958, 0.602], ["N", 0.4965, 0.8323, 0.6016], ["N", 0.4948, 0.3311, 0.6021], ["N", 0.6622, 0.6653, 0.6008], ["N", 0.8322, 0.9986, 0.6005], ["N", 0.6593, 0.1602, 0.6014], ["N", 0.8286, 0.497, 0.6007], ["N", 0.9961, 0.8292, 0.6021], ["N", 0.9941, 0.3306, 0.6017], ["Ga", 0.1674, 0.6669, 0.5595], ["Ga", 0.3334, 0.0004, 0.5598], ["Ga", 0.1667, 0.1669, 0.5593], ["Ga", 0.3324, 0.4996, 0.5591], ["Ga", 0.4991, 0.8336, 0.5589], ["Ga", 0.4988, 0.3326, 0.5591], ["Ga", 0.6661, 0.6664, 0.5583], ["Ga", 0.8336, 1.0, 0.5582], ["Ga", 0.6653, 0.1652, 0.5588], ["Ga", 0.8328, 0.4994, 0.5583], ["Ga", 0.9999, 0.8329, 0.5589], ["Ga", 0.9996, 0.333, 0.5588], ["N", 0.0, 0.5, 0.5448], ["N", 0.1667, 0.8333, 0.5448], ["N", 0.0, 0.0, 0.5448], ["N", 0.1667, 0.3333, 0.5448], ["N", 0.3333, 0.6667, 0.5448], ["N", 0.3333, 0.1667, 0.5448], ["N", 0.5, 0.5, 0.5448], ["N", 0.6667, 0.8333, 0.5448], ["N", 0.5, 0.0, 0.5448], ["N", 0.6667, 0.3333, 0.5448], ["N", 0.8333, 0.6667, 0.5448], ["N", 0.8333, 0.1667, 0.5448], ["Ga", 0.0, 0.5, 0.5018], ["Ga", 0.1667, 0.8333, 0.5018], ["Ga", 0.0, 0.0, 0.5018], ["Ga", 0.1667, 0.3333, 0.5018], ["Ga", 0.3333, 0.6667, 0.5018], ["Ga", 0.3333, 0.1667, 0.5018], ["Ga", 0.5, 0.5, 0.5018], ["Ga", 0.6667, 0.8333, 0.5018], ["Ga", 0.5, 0.0, 0.5018], ["Ga", 0.6667, 0.3333, 0.5018], ["Ga", 0.8333, 0.6667, 0.5018], ["Ga", 0.8333, 0.1667, 0.5018], ["N", 0.1667, 0.6667, 0.4878], ["N", 0.3333, 1.0, 0.4878], ["N", 0.1667, 0.1667, 0.4878], ["N", 0.3333, 0.5, 0.4878], ["N", 0.5, 0.8333, 0.4878], ["N", 0.5, 0.3333, 0.4878], ["N", 0.6667, 0.6667, 0.4878], ["N", 0.8333, 1.0, 0.4878], ["N", 0.6667, 0.1667, 0.4878], ["N", 0.8333, 0.5, 0.4878], ["N", 0.0, 0.8333, 0.4878], ["N", 1.0, 0.3333, 0.4878], ["Ga", 0.1667, 0.6667, 0.4448], ["Ga", 0.3333, 1.0, 0.4448], ["Ga", 0.1667, 0.1667, 0.4448], ["Ga", 0.3333, 0.5, 0.4448], ["Ga", 0.5, 0.8333, 0.4448], ["Ga", 0.5, 0.3333, 0.4448], ["Ga", 0.6667, 0.6667, 0.4448], ["Ga", 0.8333, 1.0, 0.4448], ["Ga", 0.6667, 0.1667, 0.4448], ["Ga", 0.8333, 0.5, 0.4448], ["Ga", 0.0, 0.8333, 0.4448], ["Ga", 1.0, 0.3333, 0.4448], ["N", 0.0, 0.5, 0.4308], ["N", 0.1667, 0.8333, 0.4308], ["N", 0.0, 0.0, 0.4308], ["N", 0.1667, 0.3333, 0.4308], ["N", 0.3333, 0.6667, 0.4308], ["N", 0.3333, 0.1667, 0.4308], ["N", 0.5, 0.5, 0.4308], ["N", 0.6667, 0.8333, 0.4308], ["N", 0.5, 0.0, 0.4308], ["N", 0.6667, 0.3333, 0.4308], ["N", 0.8333, 0.6667, 0.4308], ["N", 0.8333, 0.1667, 0.4308], ["Ga", 0.0, 0.5, 0.3878], ["Ga", 0.1667, 0.8333, 0.3878], ["Ga", 0.0, 0.0, 0.3878], ["Ga", 0.1667, 0.3333, 0.3878], ["Ga", 0.3333, 0.6667, 0.3878], ["Ga", 0.3333, 0.1667, 0.3878], ["Ga", 0.5, 0.5, 0.3878], ["Ga", 0.6667, 0.8333, 0.3878], ["Ga", 0.5, 0.0, 0.3878], ["Ga", 0.6667, 0.3333, 0.3878], ["Ga", 0.8333, 0.6667, 0.3878], ["Ga", 0.8333, 0.1667, 0.3878], ["N", 0.1667, 0.6667, 0.3738], ["N", 0.3333, 1.0, 0.3738], ["N", 0.1667, 0.1667, 0.3738], ["N", 0.3333, 0.5, 0.3738], ["N", 0.5, 0.8333, 0.3738], ["N", 0.5, 0.3333, 0.3738], ["N", 0.6667, 0.6667, 0.3738], ["N", 0.8333, 1.0, 0.3738], ["N", 0.6667, 0.1667, 0.3738], ["N", 0.8333, 0.5, 0.3738], ["N", 0.0, 0.8333, 0.3738], ["N", 1.0, 0.3333, 0.3738], ["H", 0.3333, 1.0, 0.3514], ["H", 0.1667, 0.1667, 0.3514], ["H", 0.3333, 0.5, 0.3514], ["H", 0.5, 0.8333, 0.3514], ["H", 0.6667, 0.6667, 0.3514], ["H", 0.6667, 0.1667, 0.3514], ["H", 0.8333, 0.5, 0.3514], ["H", 0.0, 0.8333, 0.3514], ["H", 1.0, 0.3333, 0.3514], ["Ga", 0.0071, 0.5063, 0.9992], ["Ga", 0.1698, 0.8378, 0.0011], ["Ga", 0.0023, 0.0079, 0.0002], ["Ga", 0.1738, 0.3383, 0.9988], ["Ga", 0.3365, 0.6678, 0.999], ["Ga", 0.3341, 0.1683, 0.9996], ["Ga", 0.5032, 0.502, 0.9996], ["Ga", 0.6688, 0.8334, 0.9983], ["Ga", 0.4999, 0.0016, 0.9996], ["Ga", 0.6685, 0.3353, 0.0018], ["Ga", 0.8386, 0.6713, 0.0005], ["Ga", 0.839, 0.1719, 0.0006], ["N", 0.1722, 0.6708, 0.0141], ["N", 0.337, 0.0036, 0.0144], ["N", 0.1705, 0.1719, 0.014], ["N", 0.3379, 0.5035, 0.0138], ["N", 0.5021, 0.8352, 0.0128], ["N", 0.5012, 0.3361, 0.0141], ["N", 0.6692, 0.6689, 0.0135], ["N", 0.8325, 0.0017, 0.0138], ["N", 0.669, 0.1669, 0.0141], ["N", 0.8378, 0.5033, 0.0138], ["N", 0.0026, 0.8395, 0.0142], ["N", 0.0058, 0.3377, 0.0132], ["Ga", 0.1677, 0.6671, 0.0568], ["Ga", 0.3341, 0.0007, 0.0571], ["Ga", 0.1674, 0.1676, 0.0568], ["Ga", 0.3339, 0.5004, 0.0567], ["Ga", 0.5003, 0.8335, 0.0563], ["Ga", 0.4997, 0.3337, 0.057], ["Ga", 0.6668, 0.6671, 0.0566], ["Ga", 0.8329, 0.9997, 0.0567], ["Ga", 0.6668, 0.1661, 0.0571], ["Ga", 0.8345, 0.5007, 0.0569], ["Ga", 0.0004, 0.8344, 0.057], ["Ga", 0.0013, 0.3341, 0.0566], ["N", 0.0, 0.5, 0.0711], ["N", 0.1667, 0.8333, 0.0711], ["N", 0.0, 0.0, 0.0711], ["N", 0.1667, 0.3333, 0.0711], ["N", 0.3333, 0.6667, 0.0711], ["N", 0.3333, 0.1667, 0.0711], ["N", 0.5, 0.5, 0.0711], ["N", 0.6667, 0.8333, 0.0711], ["N", 0.5, 0.0, 0.0711], ["N", 0.6667, 0.3333, 0.0711], ["N", 0.8333, 0.6667, 0.0711], ["N", 0.8333, 0.1667, 0.0711], ["Ga", 0.0, 0.5, 0.114], ["Ga", 0.1667, 0.8333, 0.114], ["Ga", 0.0, 0.0, 0.114], ["Ga", 0.1667, 0.3333, 0.114], ["Ga", 0.3333, 0.6667, 0.114], ["Ga", 0.3333, 0.1667, 0.114], ["Ga", 0.5, 0.5, 0.114], ["Ga", 0.6667, 0.8333, 0.114], ["Ga", 0.5, 0.0, 0.114], ["Ga", 0.6667, 0.3333, 0.114], ["Ga", 0.8333, 0.6667, 0.114], ["Ga", 0.8333, 0.1667, 0.114], ["N", 0.1667, 0.6667, 0.1281], ["N", 0.3333, 1.0, 0.1281], ["N", 0.1667, 0.1667, 0.1281], ["N", 0.3333, 0.5, 0.1281], ["N", 0.5, 0.8333, 0.1281], ["N", 0.5, 0.3333, 0.1281], ["N", 0.6667, 0.6667, 0.1281], ["N", 0.8333, 1.0, 0.1281], ["N", 0.6667, 0.1667, 0.1281], ["N", 0.8333, 0.5, 0.1281], ["N", 0.0, 0.8333, 0.1281], ["N", 1.0, 0.3333, 0.1281], ["Ga", 0.1667, 0.6667, 0.171], ["Ga", 0.3333, 1.0, 0.171], ["Ga", 0.1667, 0.1667, 0.171], ["Ga", 0.3333, 0.5, 0.171], ["Ga", 0.5, 0.8333, 0.171], ["Ga", 0.5, 0.3333, 0.171], ["Ga", 0.6667, 0.6667, 0.171], ["Ga", 0.8333, 1.0, 0.171], ["Ga", 0.6667, 0.1667, 0.171], ["Ga", 0.8333, 0.5, 0.171], ["Ga", 0.0, 0.8333, 0.171], ["Ga", 1.0, 0.3333, 0.171], ["N", 0.0, 0.5, 0.1851], ["N", 0.1667, 0.8333, 0.1851], ["N", 0.0, 0.0, 0.1851], ["N", 0.1667, 0.3333, 0.1851], ["N", 0.3333, 0.6667, 0.1851], ["N", 0.3333, 0.1667, 0.1851], ["N", 0.5, 0.5, 0.1851], ["N", 0.6667, 0.8333, 0.1851], ["N", 0.5, 0.0, 0.1851], ["N", 0.6667, 0.3333, 0.1851], ["N", 0.8333, 0.6667, 0.1851], ["N", 0.8333, 0.1667, 0.1851], ["Ga", 0.0, 0.5, 0.228], ["Ga", 0.1667, 0.8333, 0.228], ["Ga", 0.0, 0.0, 0.228], ["Ga", 0.1667, 0.3333, 0.228], ["Ga", 0.3333, 0.6667, 0.228], ["Ga", 0.3333, 0.1667, 0.228], ["Ga", 0.5, 0.5, 0.228], ["Ga", 0.6667, 0.8333, 0.228], ["Ga", 0.5, 0.0, 0.228], ["Ga", 0.6667, 0.3333, 0.228], ["Ga", 0.8333, 0.6667, 0.228], ["Ga", 0.8333, 0.1667, 0.228], ["N", 0.1667, 0.6667, 0.2421], ["N", 0.3333, 1.0, 0.2421], ["N", 0.1667, 0.1667, 0.2421], ["N", 0.3333, 0.5, 0.2421], ["N", 0.5, 0.8333, 0.2421], ["N", 0.5, 0.3333, 0.2421], ["N", 0.6667, 0.6667, 0.2421], ["N", 0.8333, 1.0, 0.2421], ["N", 0.6667, 0.1667, 0.2421], ["N", 0.8333, 0.5, 0.2421], ["N", 0.0, 0.8333, 0.2421], ["N", 1.0, 0.3333, 0.2421], ["H", 0.3333, 1.0, 0.2645], ["H", 0.1667, 0.1667, 0.2645], ["H", 0.3333, 0.5, 0.2645], ["H", 0.5, 0.8333, 0.2645], ["H", 0.6667, 0.6667, 0.2645], ["H", 0.6667, 0.1667, 0.2645], ["H", 0.8333, 0.5, 0.2645], ["H", 0.0, 0.8333, 0.2645], ["H", 1.0, 0.3333, 0.2645], ["O", 0.8094, 0.14, 0.6546], ["O", 0.0622, 0.6054, 0.8449], ["Dy", 0.3142, 0.3445, 0.6833], ["O", 0.7994, 0.5757, 0.8473], ["Zr", 0.6857, 0.6061, 0.9304], ["O", 0.2924, 0.9473, 0.7132], ["O", 0.6648, 0.7743, 0.8443], ["Dy", 0.7161, 0.9522, 0.8122], ["O", 0.6504, 0.3111, 0.6543], ["O", 0.2081, 0.1646, 0.8237], ["Zr", 0.3471, 0.5109, 0.9313], ["O", 0.8068, 0.6362, 0.6551], ["O", 0.5089, 0.0117, 0.9572], ["O", 0.2781, 0.1868, 0.7186], ["Zr", 0.6677, 0.4389, 0.7555], ["O", 0.2972, 0.6402, 0.7686], ["O", 0.7035, 0.9428, 0.7629], ["O", 0.7205, 0.3021, 0.8575], ["O", 0.9494, 0.2993, 0.9002], ["Dy", 0.9973, 0.6388, 0.7465], ["Dy", 0.4782, 0.866, 0.7574], ["O", 0.7864, 0.0123, 0.9019], ["O", 0.4944, 0.4769, 0.8385], ["Zr", 0.5016, 0.1822, 0.936], ["Dy", 0.7064, 0.6449, 0.8115], ["O", 0.8235, 0.5216, 0.7097], ["Dy", 0.8649, 0.9119, 0.872], ["O", 0.0693, 0.046, 0.8985], ["O", 0.9627, 0.3364, 0.8433], ["Dy", 0.6451, 0.1567, 0.6842], ["O", 0.6931, 0.449, 0.9122], ["O", 0.6567, 0.4267, 0.8004], ["O", 0.0842, 0.7284, 0.7881], ["O", 0.8401, 0.4134, 0.7642], ["Dy", 0.8558, 0.866, 0.7476], ["O", 0.0203, 0.519, 0.9591], ["O", 0.8435, 0.686, 0.9598], ["Dy", 0.0334, 0.3933, 0.6893], ["O", 0.6888, 0.1531, 0.7994], ["O", 0.8893, 0.0825, 0.8428], ["Zr", 0.8418, 0.0046, 0.6802], ["O", 0.3931, 0.0025, 0.7761], ["O", 0.4996, 0.5111, 0.6561], ["O", 0.2158, 0.3766, 0.8988], ["Dy", 0.0256, 0.8807, 0.9353], ["O", 0.0206, 0.8692, 0.8501], ["Dy", 0.8397, 0.4214, 0.8201], ["O", 0.1998, 0.3546, 0.958], ["O", 0.4764, 0.8466, 0.8068], ["Zr", 0.4918, 0.0487, 0.8204], ["O", 0.2825, 0.9179, 0.8333], ["Zr", 0.1238, 0.1927, 0.7467], ["Zr", 0.1092, 0.4698, 0.8759], ["Dy", 0.0796, 0.2625, 0.8175], ["O", 0.3471, 0.1636, 0.9596], ["O", 0.2983, 0.6353, 0.8972], ["O", 0.0096, 0.5587, 0.9012], ["Zr", 0.6863, 0.0141, 0.9385], ["O", 0.9832, 0.9881, 0.656], ["O", 0.4561, 0.2065, 0.8337], ["Dy", 0.1004, 0.9256, 0.8044], ["O", 0.3348, 0.655, 0.9576], ["O", 0.5094, 0.5136, 0.9579], ["O", 0.6062, 0.0145, 0.8514], ["Dy", 0.1885, 0.6998, 0.9322], ["O", 0.4597, 0.2776, 0.7668], ["O", 0.3713, 0.6719, 0.6576], ["O", 0.5809, 0.2921, 0.7173], ["O", 0.3061, 0.1713, 0.6581], ["Dy", 0.2415, 0.7053, 0.8131], ["O", 0.8445, 0.1788, 0.9584], ["Dy", 0.847, 0.3825, 0.931], ["O", 0.6675, 0.8402, 0.9572], ["Zr", 0.9677, 0.6565, 0.6799], ["O", 0.1464, 0.8213, 0.6582], ["O", 0.9753, 0.1971, 0.774], ["O", 0.5237, 0.5774, 0.9019], ["O", 0.4217, 0.1937, 0.8965], ["O", 0.0954, 0.0125, 0.7618], ["Dy", 0.0485, 0.1975, 0.9266], ["O", 0.1677, 0.8414, 0.961], ["Dy", 0.7824, 0.1791, 0.7551], ["O", 0.676, 0.8413, 0.6541], ["Dy", 0.3124, 0.7995, 0.6856], ["O", 0.4305, 0.7272, 0.7163], ["O", 0.4835, 0.9798, 0.6589], ["Dy", 0.1467, 0.9986, 0.6899], ["O", 0.6651, 0.163, 0.9117], ["Zr", 0.4118, 0.3285, 0.806], ["O", 0.1472, 0.339, 0.6574], ["O", 0.85, 0.7435, 0.9021], ["Dy", 0.4536, 0.6298, 0.8616], ["Dy", 0.581, 0.375, 0.8695], ["O", 0.9898, 0.0619, 0.7134], ["O", 0.5672, 0.0585, 0.7293], ["Dy", 0.2368, 0.041, 0.8705], ["Zr", 0.4125, 0.1141, 0.7388], ["O", 0.8491, 0.2086, 0.7079], ["O", 0.1524, 0.8424, 0.8988], ["O", 0.8617, 0.8612, 0.7978], ["O", 0.108, 0.6154, 0.7061], ["Zr", 0.5408, 0.695, 0.6843], ["O", 0.9936, 0.7981, 0.7126], ["O", 0.9833, 0.5019, 0.6553], ["O", 0.5238, 0.5487, 0.7763], ["O", 0.7982, 0.646, 0.7599], ["Zr", 0.98, 0.6896, 0.8721], ["Zr", 0.3665, 0.5254, 0.7504], ["O", 0.4977, 0.5204, 0.7119], ["O", 0.6626, 0.323, 0.9614], ["O", 0.1974, 0.3851, 0.7207], ["O", 0.7221, 0.8344, 0.7069], ["Zr", 0.7832, 0.1687, 0.8704], ["Dy", 0.6421, 0.4585, 0.6824], ["O", 0.2561, 0.3469, 0.7783], ["O", 0.2446, 0.5127, 0.8384], ["O", 0.0063, 0.033, 0.9602]]}, "structure_after_r2scan": {"lattice_angstrom": [[9.567, 5.524, 0.0], [-9.567, 5.524, 0.0], [0.0, 0.0, 45.56]], "sites_fractional": [["Ga", 0.9985, 0.4963, 0.6128], ["Ga", 0.1649, 0.8303, 0.6155], ["Ga", 0.9964, 0.9968, 0.6154], ["Ga", 0.1604, 0.3295, 0.617], ["Ga", 0.3369, 0.6634, 0.6161], ["Ga", 0.3271, 0.1626, 0.6184], ["Ga", 0.4981, 0.4973, 0.6163], ["Ga", 0.6648, 0.8347, 0.6141], ["Ga", 0.4965, 0.9958, 0.6181], ["Ga", 0.6614, 0.3291, 0.6162], ["Ga", 0.8266, 0.6607, 0.6156], ["Ga", 0.829, 0.1631, 0.6149], ["N", 0.1699, 0.666, 0.6018], ["N", 0.331, 0.9986, 0.6031], ["N", 0.1629, 0.1642, 0.6024], ["N", 0.3301, 0.4944, 0.6023], ["N", 0.4976, 0.833, 0.6013], ["N", 0.4944, 0.3292, 0.6027], ["N", 0.6631, 0.6647, 0.6019], ["N", 0.8325, 0.9986, 0.6008], ["N", 0.6611, 0.1626, 0.6022], ["N", 0.8286, 0.4956, 0.6013], ["N", 0.9962, 0.8283, 0.6024], ["N", 0.9967, 0.3284, 0.601], ["Ga", 0.1682, 0.6674, 0.5589], ["Ga", 0.3338, 0.0006, 0.5597], ["Ga", 0.1667, 0.1669, 0.5595], ["Ga", 0.3327, 0.4991, 0.5593], ["Ga", 0.4994, 0.8339, 0.5589], ["Ga", 0.4988, 0.3325, 0.5595], ["Ga", 0.6661, 0.6662, 0.5589], ["Ga", 0.8336, 0.0001, 0.5585], ["Ga", 0.6654, 0.1658, 0.5593], ["Ga", 0.832, 0.4991, 0.5587], ["Ga", 0.9995, 0.8327, 0.5591], ["Ga", 1.0, 0.3321, 0.5585], ["N", 0.0, 0.5, 0.5448], ["N", 0.1667, 0.8333, 0.5448], ["N", 0.0, 0.0, 0.5448], ["N", 0.1667, 0.3333, 0.5448], ["N", 0.3333, 0.6667, 0.5448], ["N", 0.3333, 0.1667, 0.5448], ["N", 0.5, 0.5, 0.5448], ["N", 0.6667, 0.8333, 0.5448], ["N", 0.5, 0.0, 0.5448], ["N", 0.6667, 0.3333, 0.5448], ["N", 0.8333, 0.6667, 0.5448], ["N", 0.8333, 0.1667, 0.5448], ["Ga", 0.0, 0.5, 0.5018], ["Ga", 0.1667, 0.8333, 0.5018], ["Ga", 0.0, 0.0, 0.5018], ["Ga", 0.1667, 0.3333, 0.5018], ["Ga", 0.3333, 0.6667, 0.5018], ["Ga", 0.3333, 0.1667, 0.5018], ["Ga", 0.5, 0.5, 0.5018], ["Ga", 0.6667, 0.8333, 0.5018], ["Ga", 0.5, 0.0, 0.5018], ["Ga", 0.6667, 0.3333, 0.5018], ["Ga", 0.8333, 0.6667, 0.5018], ["Ga", 0.8333, 0.1667, 0.5018], ["N", 0.1667, 0.6667, 0.4878], ["N", 0.3333, 1.0, 0.4878], ["N", 0.1667, 0.1667, 0.4878], ["N", 0.3333, 0.5, 0.4878], ["N", 0.5, 0.8333, 0.4878], ["N", 0.5, 0.3333, 0.4878], ["N", 0.6667, 0.6667, 0.4878], ["N", 0.8333, 1.0, 0.4878], ["N", 0.6667, 0.1667, 0.4878], ["N", 0.8333, 0.5, 0.4878], ["N", 0.0, 0.8333, 0.4878], ["N", 1.0, 0.3333, 0.4878], ["Ga", 0.1667, 0.6667, 0.4448], ["Ga", 0.3333, 1.0, 0.4448], ["Ga", 0.1667, 0.1667, 0.4448], ["Ga", 0.3333, 0.5, 0.4448], ["Ga", 0.5, 0.8333, 0.4448], ["Ga", 0.5, 0.3333, 0.4448], ["Ga", 0.6667, 0.6667, 0.4448], ["Ga", 0.8333, 1.0, 0.4448], ["Ga", 0.6667, 0.1667, 0.4448], ["Ga", 0.8333, 0.5, 0.4448], ["Ga", 0.0, 0.8333, 0.4448], ["Ga", 1.0, 0.3333, 0.4448], ["N", 0.0, 0.5, 0.4308], ["N", 0.1667, 0.8333, 0.4308], ["N", 0.0, 0.0, 0.4308], ["N", 0.1667, 0.3333, 0.4308], ["N", 0.3333, 0.6667, 0.4308], ["N", 0.3333, 0.1667, 0.4308], ["N", 0.5, 0.5, 0.4308], ["N", 0.6667, 0.8333, 0.4308], ["N", 0.5, 0.0, 0.4308], ["N", 0.6667, 0.3333, 0.4308], ["N", 0.8333, 0.6667, 0.4308], ["N", 0.8333, 0.1667, 0.4308], ["Ga", 0.0, 0.5, 0.3878], ["Ga", 0.1667, 0.8333, 0.3878], ["Ga", 0.0, 0.0, 0.3878], ["Ga", 0.1667, 0.3333, 0.3878], ["Ga", 0.3333, 0.6667, 0.3878], ["Ga", 0.3333, 0.1667, 0.3878], ["Ga", 0.5, 0.5, 0.3878], ["Ga", 0.6667, 0.8333, 0.3878], ["Ga", 0.5, 0.0, 0.3878], ["Ga", 0.6667, 0.3333, 0.3878], ["Ga", 0.8333, 0.6667, 0.3878], ["Ga", 0.8333, 0.1667, 0.3878], ["N", 0.1667, 0.6667, 0.3738], ["N", 0.3333, 1.0, 0.3738], ["N", 0.1667, 0.1667, 0.3738], ["N", 0.3333, 0.5, 0.3738], ["N", 0.5, 0.8333, 0.3738], ["N", 0.5, 0.3333, 0.3738], ["N", 0.6667, 0.6667, 0.3738], ["N", 0.8333, 1.0, 0.3738], ["N", 0.6667, 0.1667, 0.3738], ["N", 0.8333, 0.5, 0.3738], ["N", 0.0, 0.8333, 0.3738], ["N", 1.0, 0.3333, 0.3738], ["H", 0.3333, 1.0, 0.3514], ["H", 0.1667, 0.1667, 0.3514], ["H", 0.3333, 0.5, 0.3514], ["H", 0.5, 0.8333, 0.3514], ["H", 0.6667, 0.6667, 0.3514], ["H", 0.6667, 0.1667, 0.3514], ["H", 0.8333, 0.5, 0.3514], ["H", 0.0, 0.8333, 0.3514], ["H", 1.0, 0.3333, 0.3514], ["Ga", 0.0064, 0.5054, 0.9995], ["Ga", 0.1701, 0.8375, 0.0011], ["Ga", 0.0031, 0.0077, 0.0001], ["Ga", 0.1739, 0.3376, 0.9988], ["Ga", 0.3369, 0.6676, 0.9993], ["Ga", 0.3356, 0.1685, 0.9997], ["Ga", 0.5037, 0.5019, 1.0], ["Ga", 0.669, 0.8343, 0.9989], ["Ga", 0.5009, 0.0019, 0.9994], ["Ga", 0.6694, 0.3352, 0.0016], ["Ga", 0.838, 0.6712, 0.0005], ["Ga", 0.8392, 0.1714, 0.0003], ["N", 0.1722, 0.6704, 0.0141], ["N", 0.3377, 0.0033, 0.0143], ["N", 0.1715, 0.1717, 0.014], ["N", 0.3381, 0.5031, 0.0139], ["N", 0.502, 0.8355, 0.0131], ["N", 0.5025, 0.3362, 0.0143], ["N", 0.6694, 0.6693, 0.0138], ["N", 0.834, 0.0025, 0.0139], ["N", 0.6699, 0.1669, 0.0141], ["N", 0.838, 0.5037, 0.014], ["N", 0.0029, 0.8392, 0.0142], ["N", 0.006, 0.337, 0.0133], ["Ga", 0.1676, 0.6671, 0.0568], ["Ga", 0.3343, 0.0007, 0.0569], ["Ga", 0.1675, 0.1676, 0.0567], ["Ga", 0.3338, 0.5003, 0.0567], ["Ga", 0.5001, 0.8336, 0.0563], ["Ga", 0.4999, 0.3337, 0.0569], ["Ga", 0.6668, 0.6671, 0.0567], ["Ga", 0.8332, 0.0001, 0.0567], ["Ga", 0.6669, 0.166, 0.0569], ["Ga", 0.8343, 0.5008, 0.0569], ["Ga", 0.0003, 0.8344, 0.0569], ["Ga", 0.0012, 0.3339, 0.0565], ["N", 0.0, 0.5, 0.0711], ["N", 0.1667, 0.8333, 0.0711], ["N", 0.0, 0.0, 0.0711], ["N", 0.1667, 0.3333, 0.0711], ["N", 0.3333, 0.6667, 0.0711], ["N", 0.3333, 0.1667, 0.0711], ["N", 0.5, 0.5, 0.0711], ["N", 0.6667, 0.8333, 0.0711], ["N", 0.5, 0.0, 0.0711], ["N", 0.6667, 0.3333, 0.0711], ["N", 0.8333, 0.6667, 0.0711], ["N", 0.8333, 0.1667, 0.0711], ["Ga", 0.0, 0.5, 0.114], ["Ga", 0.1667, 0.8333, 0.114], ["Ga", 0.0, 0.0, 0.114], ["Ga", 0.1667, 0.3333, 0.114], ["Ga", 0.3333, 0.6667, 0.114], ["Ga", 0.3333, 0.1667, 0.114], ["Ga", 0.5, 0.5, 0.114], ["Ga", 0.6667, 0.8333, 0.114], ["Ga", 0.5, 0.0, 0.114], ["Ga", 0.6667, 0.3333, 0.114], ["Ga", 0.8333, 0.6667, 0.114], ["Ga", 0.8333, 0.1667, 0.114], ["N", 0.1667, 0.6667, 0.1281], ["N", 0.3333, 1.0, 0.1281], ["N", 0.1667, 0.1667, 0.1281], ["N", 0.3333, 0.5, 0.1281], ["N", 0.5, 0.8333, 0.1281], ["N", 0.5, 0.3333, 0.1281], ["N", 0.6667, 0.6667, 0.1281], ["N", 0.8333, 1.0, 0.1281], ["N", 0.6667, 0.1667, 0.1281], ["N", 0.8333, 0.5, 0.1281], ["N", 0.0, 0.8333, 0.1281], ["N", 1.0, 0.3333, 0.1281], ["Ga", 0.1667, 0.6667, 0.171], ["Ga", 0.3333, 1.0, 0.171], ["Ga", 0.1667, 0.1667, 0.171], ["Ga", 0.3333, 0.5, 0.171], ["Ga", 0.5, 0.8333, 0.171], ["Ga", 0.5, 0.3333, 0.171], ["Ga", 0.6667, 0.6667, 0.171], ["Ga", 0.8333, 1.0, 0.171], ["Ga", 0.6667, 0.1667, 0.171], ["Ga", 0.8333, 0.5, 0.171], ["Ga", 0.0, 0.8333, 0.171], ["Ga", 1.0, 0.3333, 0.171], ["N", 0.0, 0.5, 0.1851], ["N", 0.1667, 0.8333, 0.1851], ["N", 0.0, 0.0, 0.1851], ["N", 0.1667, 0.3333, 0.1851], ["N", 0.3333, 0.6667, 0.1851], ["N", 0.3333, 0.1667, 0.1851], ["N", 0.5, 0.5, 0.1851], ["N", 0.6667, 0.8333, 0.1851], ["N", 0.5, 0.0, 0.1851], ["N", 0.6667, 0.3333, 0.1851], ["N", 0.8333, 0.6667, 0.1851], ["N", 0.8333, 0.1667, 0.1851], ["Ga", 0.0, 0.5, 0.228], ["Ga", 0.1667, 0.8333, 0.228], ["Ga", 0.0, 0.0, 0.228], ["Ga", 0.1667, 0.3333, 0.228], ["Ga", 0.3333, 0.6667, 0.228], ["Ga", 0.3333, 0.1667, 0.228], ["Ga", 0.5, 0.5, 0.228], ["Ga", 0.6667, 0.8333, 0.228], ["Ga", 0.5, 0.0, 0.228], ["Ga", 0.6667, 0.3333, 0.228], ["Ga", 0.8333, 0.6667, 0.228], ["Ga", 0.8333, 0.1667, 0.228], ["N", 0.1667, 0.6667, 0.2421], ["N", 0.3333, 1.0, 0.2421], ["N", 0.1667, 0.1667, 0.2421], ["N", 0.3333, 0.5, 0.2421], ["N", 0.5, 0.8333, 0.2421], ["N", 0.5, 0.3333, 0.2421], ["N", 0.6667, 0.6667, 0.2421], ["N", 0.8333, 1.0, 0.2421], ["N", 0.6667, 0.1667, 0.2421], ["N", 0.8333, 0.5, 0.2421], ["N", 0.0, 0.8333, 0.2421], ["N", 1.0, 0.3333, 0.2421], ["H", 0.3333, 1.0, 0.2645], ["H", 0.1667, 0.1667, 0.2645], ["H", 0.3333, 0.5, 0.2645], ["H", 0.5, 0.8333, 0.2645], ["H", 0.6667, 0.6667, 0.2645], ["H", 0.6667, 0.1667, 0.2645], ["H", 0.8333, 0.5, 0.2645], ["H", 0.0, 0.8333, 0.2645], ["H", 1.0, 0.3333, 0.2645], ["O", 0.8178, 0.1503, 0.6552], ["O", 0.0656, 0.5987, 0.8465], ["Dy", 0.3145, 0.3307, 0.6837], ["O", 0.8043, 0.5749, 0.848], ["Zr", 0.6833, 0.5941, 0.9302], ["O", 0.2823, 0.9324, 0.713], ["O", 0.6609, 0.7628, 0.8452], ["Dy", 0.7085, 0.9325, 0.8109], ["O", 0.6413, 0.3165, 0.6567], ["O", 0.2017, 0.151, 0.8273], ["Zr", 0.3475, 0.5093, 0.9319], ["O", 0.8145, 0.6324, 0.6565], ["O", 0.5136, 0.0153, 0.9574], ["O", 0.2732, 0.1701, 0.7201], ["Zr", 0.648, 0.403, 0.7613], ["O", 0.303, 0.6194, 0.7683], ["O", 0.7005, 0.9141, 0.7616], ["O", 0.7341, 0.3022, 0.8557], ["O", 0.9506, 0.2923, 0.8992], ["Dy", 0.9823, 0.5987, 0.7433], ["Dy", 0.478, 0.8476, 0.7569], ["O", 0.7884, 0.0081, 0.9015], ["O", 0.4857, 0.4585, 0.8408], ["Zr", 0.5052, 0.1845, 0.9356], ["Dy", 0.689, 0.6219, 0.8146], ["O", 0.8537, 0.4646, 0.7018], ["Dy", 0.8624, 0.9023, 0.872], ["O", 0.0679, 0.0392, 0.8981], ["O", 0.9667, 0.3284, 0.842], ["Dy", 0.6492, 0.1603, 0.6843], ["O", 0.6846, 0.4334, 0.9119], ["O", 0.6564, 0.4076, 0.8055], ["O", 0.048, 0.6726, 0.7891], ["O", 0.8296, 0.3862, 0.766], ["Dy", 0.848, 0.8329, 0.7454], ["O", 0.0175, 0.5154, 0.9595], ["O", 0.8401, 0.6855, 0.9599], ["Dy", 0.0244, 0.3801, 0.6885], ["O", 0.6541, 0.1004, 0.7939], ["O", 0.8817, 0.0675, 0.8413], ["Zr", 0.8375, 0.9977, 0.6809], ["O", 0.3649, 0.9544, 0.7746], ["O", 0.505, 0.5016, 0.6577], ["O", 0.2194, 0.3738, 0.8991], ["Dy", 0.0239, 0.8766, 0.9352], ["O", 0.0195, 0.8623, 0.85], ["Dy", 0.8649, 0.4402, 0.8202], ["O", 0.1984, 0.3516, 0.9581], ["O", 0.4695, 0.8201, 0.8082], ["Zr", 0.4769, 0.0226, 0.8187], ["O", 0.2686, 0.8913, 0.8313], ["Zr", 0.112, 0.1656, 0.7465], ["Zr", 0.1098, 0.4636, 0.8757], ["Dy", 0.0693, 0.2397, 0.8168], ["O", 0.3532, 0.1664, 0.9599], ["O", 0.2958, 0.6289, 0.8978], ["O", 0.0082, 0.5511, 0.9018], ["Zr", 0.6869, 0.0124, 0.9378], ["O", 0.9805, 0.9858, 0.6562], ["O", 0.4454, 0.1797, 0.836], ["Dy", 0.0839, 0.8827, 0.8033], ["O", 0.3332, 0.6524, 0.9582], ["O", 0.5103, 0.5117, 0.9586], ["O", 0.6043, 0.0103, 0.8499], ["Dy", 0.1847, 0.693, 0.9326], ["O", 0.4487, 0.2289, 0.7738], ["O", 0.3756, 0.6697, 0.6562], ["O", 0.5751, 0.2871, 0.721], ["O", 0.2963, 0.1543, 0.6584], ["Dy", 0.2377, 0.683, 0.8116], ["O", 0.8449, 0.1777, 0.9581], ["Dy", 0.8482, 0.3755, 0.9305], ["O", 0.6676, 0.8453, 0.9584], ["Zr", 0.9821, 0.6427, 0.6771], ["O", 0.153, 0.8171, 0.6572], ["O", 0.964, 0.171, 0.7747], ["O", 0.5264, 0.5834, 0.9037], ["O", 0.4193, 0.1854, 0.8965], ["O", 0.0879, 0.9895, 0.7632], ["Dy", 0.0503, 0.1931, 0.9259], ["O", 0.1656, 0.8378, 0.9611], ["Dy", 0.7775, 0.1579, 0.7542], ["O", 0.6711, 0.8464, 0.6544], ["Dy", 0.3211, 0.7984, 0.685], ["O", 0.4376, 0.7298, 0.7144], ["O", 0.4898, 0.9859, 0.659], ["Dy", 0.1394, 0.9825, 0.6894], ["O", 0.6669, 0.1608, 0.9107], ["Zr", 0.3964, 0.3027, 0.8088], ["O", 0.1517, 0.3334, 0.6579], ["O", 0.8508, 0.7343, 0.9022], ["Dy", 0.4496, 0.6197, 0.8624], ["Dy", 0.584, 0.3565, 0.8683], ["O", 0.9828, 0.0306, 0.7141], ["O", 0.5613, 0.0457, 0.7288], ["Dy", 0.2361, 0.036, 0.8689], ["Zr", 0.4017, 0.089, 0.7395], ["O", 0.8457, 0.1749, 0.708], ["O", 0.1516, 0.8364, 0.8991], ["O", 0.8489, 0.8194, 0.796], ["O", 0.1237, 0.6099, 0.7052], ["Zr", 0.5383, 0.6858, 0.6832], ["O", 0.9852, 0.7662, 0.7116], ["O", 0.006, 0.4994, 0.6525], ["O", 0.516, 0.5043, 0.7773], ["O", 0.7758, 0.5998, 0.7488], ["Zr", 0.9847, 0.6872, 0.8733], ["Zr", 0.3595, 0.4946, 0.7504], ["O", 0.4845, 0.5073, 0.713], ["O", 0.6677, 0.3261, 0.9615], ["O", 0.1873, 0.3622, 0.7218], ["O", 0.7234, 0.812, 0.705], ["Zr", 0.7838, 0.1613, 0.869], ["Dy", 0.6596, 0.4675, 0.6883], ["O", 0.2475, 0.3185, 0.7789], ["O", 0.246, 0.5083, 0.8386], ["O", 0.0082, 0.0312, 0.9602]]}, "definitions": "The barrier for holes is the channel's valence edge less the insulator's, and that for electrons is the insulator's conduction edge less the channel's. By our own rule, the glass's valence edge passes over one filled level for every 20 anions, which in oxides usually puts it 0.2 to 0.7 eV under the highest, and with nitrogen can put it further. Its conduction edge passes over up to as many empty levels that are spread over fewer than ten atoms.", "run_times": ["r²SCAN and HSE06 on the channel's crystal in our DFT code (4 atoms): 11 s on 16 vCPUs (Intel Xeon).", "melt, quench and vibrations of the glass with PET-MAD, 6 runs (100 atoms): 1,843 to 2,062 s each on 4 vCPUs (AMD EPYC).", "r²SCAN relaxation of the glass in our DFT code, 6 runs (100 atoms): 295 to 882 s each on 16 vCPUs (Intel Xeon).", "levels of the glass in our DFT code, once with HSE06 and twice with dielectric-dependent PBE0, 6 runs (100 atoms): 363 to 774 s each on 16 vCPUs (Intel Xeon).", "melt and quench of the insulator on the channel with PET-MAD, 10 runs (285 atoms): 1,331 to 2,233 s each on 16 vCPUs (AMD EPYC).", "r²SCAN relaxation of the stack in our DFT code, 10 runs (375 atoms): 444 to 1,521 s each on 16 vCPUs (Intel Xeon)."]}